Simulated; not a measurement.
{"material": "amorphous Ti₀.₈Be₀.₂O₁.₁N₀.₄₇ on GaN", "family": "amorphous insulators on GaN and silicon carbide", "design": {"channel": "GaN", "host": "Ti", "guest": "Be", "share": 0.2, "nitrogen": 0.3}, "what": "one periodic stack of amorphous Ti₀.₈Be₀.₂O₁.₁N₀.₄₇ and GaN(0001), with two interfaces", "formula": "Be9Ga120Ti37H18N144O56", "method": "Quenched from the melt with the learned potential PET-MAD, and partly relaxed in r²SCAN with the channel's inner planes held. The barriers use this stack's line-up, HSE06 edges for the channel, and dielectric-dependent PBE0 edges for the vibrating glass. The channel is two mirrored halves, whose backs are capped with hydrogen and face each other across a gap.", "check_against_measurements": {"summary": "Barriers for holes were compared with 18 photoemission values from three groups, mostly of simple oxides on GaN. A change of insulator within one group's values was 0.63 eV off, against 1.03 eV for predicting no change, but among the metal oxides alone it was hardly better than predicting no change. Barriers for electrons failed the same check (1.6 eV off, no better than no change), and oxynitrides, the interface's own dipole and the other properties are unchecked.", "properties": {"barrier for holes": {"bar": "missed, with an error in a change of 0.63 eV, where 0.5 was allowed and predicting no change gives 1.03", "least_change_taken_as_resolved": "0.65 eV"}}, "failed": {"barrier for electrons": "an error in a change of 1.63 eV, against a bar of 0.50 and 1.60 for predicting no change"}}, "known_limit": "Against 12 measured cases on GaN and SiC, ten of this method's conduction edges were within about 0.8 eV, as often high as low. MgO's was about 3 eV too low, and that of an oxide of Al and Ti 1.5 eV too high. So a change in the barrier for electrons between insulators was no better than predicting none.", "caveats": ["By our own rule, a cell is partly crystallised if its cations' strongest Bragg peak is over half a perfect crystal's. Glassy ones have 0.15 to 0.4 of it, and some lie between.", "The hybrid's gaps of these glasses can miss those of real films by about 2 eV either way. Silica's is 9.9 eV against a measured 8.9 (Afanas'ev and Stesmans, 2000), and MgO's barriers on GaN are 2.3 eV for holes and 0.1 for electrons, against a measured 1.2 and 2.8 (Supardan and colleagues, 2019)."], "against_photoemission": "This very pair wasn't compared. In the check's TiO₂ on GaN, the insulator's conduction edge over the channel's valence edge is 0.53 eV above one group's measured value, and the barrier for holes is 0.34 eV above one group's measured value. Nitrogen moves the valence edge, and this design may miss by another amount.", "quench_ps": 14.1, "partly_crystallised": false, "strongest_bragg_peak_of_the_cations": 0.22, "barriers_ev": {"electrons": 0.188, "holes": -0.101}, "r2scan_gap_at_one_k_point_ev": 1.605, "largest_force_left_ev_angstrom": 0.102, "structure_from_learned_potential": {"lattice_angstrom": [[9.567, 5.524, 0.0], [-9.567, 5.524, 0.0], [0.0, 0.0, 45.561]], "sites_fractional": [["Ga", 0.9932, 0.5012, 0.6151], ["Ga", 0.1607, 0.8366, 0.6126], ["Ga", 0.9986, 0.0023, 0.6152], ["Ga", 0.1606, 0.3355, 0.614], ["Ga", 0.3274, 0.6685, 0.6176], ["Ga", 0.3325, 0.1683, 0.6157], ["Ga", 0.4911, 0.4953, 0.6222], ["Ga", 0.6655, 0.8329, 0.6155], ["Ga", 0.4988, 0.0018, 0.6155], ["Ga", 0.6644, 0.343, 0.6167], ["Ga", 0.8339, 0.6709, 0.6144], ["Ga", 0.8271, 0.1644, 0.6156], ["N", 0.1617, 0.6672, 0.6019], ["N", 0.3336, 0.0029, 0.6008], ["N", 0.1653, 0.1695, 0.6018], ["N", 0.332, 0.5041, 0.6036], ["N", 0.4971, 0.8326, 0.6023], ["N", 0.4957, 0.3373, 0.6024], ["N", 0.6583, 0.6608, 0.6036], ["N", 0.8313, 0.0013, 0.6013], ["N", 0.6631, 0.1721, 0.603], ["N", 0.8297, 0.5022, 0.6005], ["N", 0.9975, 0.8383, 0.5995], ["N", 0.9927, 0.3332, 0.6011], ["Ga", 0.1663, 0.6661, 0.5588], ["Ga", 0.3341, 0.0012, 0.5584], ["Ga", 0.1667, 0.1667, 0.5588], ["Ga", 0.335, 0.5013, 0.5599], ["Ga", 0.4995, 0.8329, 0.5592], ["Ga", 0.4997, 0.3349, 0.5596], ["Ga", 0.6643, 0.6645, 0.5599], ["Ga", 0.8333, 0.0001, 0.5587], ["Ga", 0.6662, 0.168, 0.5593], ["Ga", 0.8327, 0.4999, 0.5584], ["Ga", 0.9994, 0.8339, 0.5576], ["Ga", 0.9987, 0.3331, 0.5585], ["N", 0.0, 0.5, 0.5448], ["N", 0.1667, 0.8333, 0.5448], ["N", 0.0, 0.0, 0.5448], ["N", 0.1667, 0.3333, 0.5448], ["N", 0.3333, 0.6667, 0.5448], ["N", 0.3333, 0.1667, 0.5448], ["N", 0.5, 0.5, 0.5448], ["N", 0.6667, 0.8333, 0.5448], ["N", 0.5, 0.0, 0.5448], ["N", 0.6667, 0.3333, 0.5448], ["N", 0.8333, 0.6667, 0.5448], ["N", 0.8333, 0.1667, 0.5448], ["Ga", 0.0, 0.5, 0.5018], ["Ga", 0.1667, 0.8333, 0.5018], ["Ga", 0.0, 0.0, 0.5018], ["Ga", 0.1667, 0.3333, 0.5018], ["Ga", 0.3333, 0.6667, 0.5018], ["Ga", 0.3333, 0.1667, 0.5018], ["Ga", 0.5, 0.5, 0.5018], ["Ga", 0.6667, 0.8333, 0.5018], ["Ga", 0.5, 0.0, 0.5018], ["Ga", 0.6667, 0.3333, 0.5018], ["Ga", 0.8333, 0.6667, 0.5018], ["Ga", 0.8333, 0.1667, 0.5018], ["N", 0.1667, 0.6667, 0.4878], ["N", 0.3333, 1.0, 0.4878], ["N", 0.1667, 0.1667, 0.4878], ["N", 0.3333, 0.5, 0.4878], ["N", 0.5, 0.8333, 0.4878], ["N", 0.5, 0.3333, 0.4878], ["N", 0.6667, 0.6667, 0.4878], ["N", 0.8333, 1.0, 0.4878], ["N", 0.6667, 0.1667, 0.4878], ["N", 0.8333, 0.5, 0.4878], ["N", 0.0, 0.8333, 0.4878], ["N", 1.0, 0.3333, 0.4878], ["Ga", 0.1667, 0.6667, 0.4448], ["Ga", 0.3333, 1.0, 0.4448], ["Ga", 0.1667, 0.1667, 0.4448], ["Ga", 0.3333, 0.5, 0.4448], ["Ga", 0.5, 0.8333, 0.4448], ["Ga", 0.5, 0.3333, 0.4448], ["Ga", 0.6667, 0.6667, 0.4448], ["Ga", 0.8333, 1.0, 0.4448], ["Ga", 0.6667, 0.1667, 0.4448], ["Ga", 0.8333, 0.5, 0.4448], ["Ga", 0.0, 0.8333, 0.4448], ["Ga", 1.0, 0.3333, 0.4448], ["N", 0.0, 0.5, 0.4308], ["N", 0.1667, 0.8333, 0.4308], ["N", 0.0, 0.0, 0.4308], ["N", 0.1667, 0.3333, 0.4308], ["N", 0.3333, 0.6667, 0.4308], ["N", 0.3333, 0.1667, 0.4308], ["N", 0.5, 0.5, 0.4308], ["N", 0.6667, 0.8333, 0.4308], ["N", 0.5, 0.0, 0.4308], ["N", 0.6667, 0.3333, 0.4308], ["N", 0.8333, 0.6667, 0.4308], ["N", 0.8333, 0.1667, 0.4308], ["Ga", 0.0, 0.5, 0.3878], ["Ga", 0.1667, 0.8333, 0.3878], ["Ga", 0.0, 0.0, 0.3878], ["Ga", 0.1667, 0.3333, 0.3878], ["Ga", 0.3333, 0.6667, 0.3878], ["Ga", 0.3333, 0.1667, 0.3878], ["Ga", 0.5, 0.5, 0.3878], ["Ga", 0.6667, 0.8333, 0.3878], ["Ga", 0.5, 0.0, 0.3878], ["Ga", 0.6667, 0.3333, 0.3878], ["Ga", 0.8333, 0.6667, 0.3878], ["Ga", 0.8333, 0.1667, 0.3878], ["N", 0.1667, 0.6667, 0.3738], ["N", 0.3333, 1.0, 0.3738], ["N", 0.1667, 0.1667, 0.3738], ["N", 0.3333, 0.5, 0.3738], ["N", 0.5, 0.8333, 0.3738], ["N", 0.5, 0.3333, 0.3738], ["N", 0.6667, 0.6667, 0.3738], ["N", 0.8333, 1.0, 0.3738], ["N", 0.6667, 0.1667, 0.3738], ["N", 0.8333, 0.5, 0.3738], ["N", 0.0, 0.8333, 0.3738], ["N", 1.0, 0.3333, 0.3738], ["H", 0.3333, 1.0, 0.3514], ["H", 0.1667, 0.1667, 0.3514], ["H", 0.3333, 0.5, 0.3514], ["H", 0.5, 0.8333, 0.3514], ["H", 0.6667, 0.6667, 0.3514], ["H", 0.6667, 0.1667, 0.3514], ["H", 0.8333, 0.5, 0.3514], ["H", 0.0, 0.8333, 0.3514], ["H", 1.0, 0.3333, 0.3514], ["Ga", 0.9973, 0.5045, 0.9987], ["Ga", 0.1592, 0.8337, 0.0], ["Ga", 0.9981, 0.0022, 0.0046], ["Ga", 0.1603, 0.3334, 0.001], ["Ga", 0.3247, 0.6652, 0.0005], ["Ga", 0.3289, 0.1665, 0.0017], ["Ga", 0.4912, 0.4957, 1.0], ["Ga", 0.6571, 0.8286, 0.9991], ["Ga", 0.4924, 0.9988, 0.0006], ["Ga", 0.6617, 0.3334, 0.9988], ["Ga", 0.826, 0.6685, 0.9998], ["Ga", 0.8294, 0.1694, 0.9989], ["N", 0.1614, 0.6689, 0.0143], ["N", 0.3266, 0.998, 0.0146], ["N", 0.166, 0.1699, 0.0159], ["N", 0.3283, 0.501, 0.0143], ["N", 0.494, 0.8327, 0.0138], ["N", 0.4965, 0.333, 0.0145], ["N", 0.6585, 0.6642, 0.0139], ["N", 0.8242, 0.9979, 0.0133], ["N", 0.6606, 0.1652, 0.0133], ["N", 0.8279, 0.5023, 0.0132], ["N", 0.9933, 0.8312, 0.0151], ["N", 0.9945, 0.3365, 0.0145], ["Ga", 0.1657, 0.6665, 0.0569], ["Ga", 0.3324, 0.9993, 0.0573], ["Ga", 0.1677, 0.168, 0.0581], ["Ga", 0.333, 0.5002, 0.057], ["Ga", 0.4994, 0.8331, 0.0568], ["Ga", 0.5003, 0.3336, 0.057], ["Ga", 0.6659, 0.6664, 0.0568], ["Ga", 0.831, 0.9998, 0.0568], ["Ga", 0.6662, 0.1668, 0.0565], ["Ga", 0.8329, 0.5003, 0.0563], ["Ga", 0.9993, 0.8321, 0.0576], ["Ga", 0.9993, 0.3341, 0.0569], ["N", 0.0, 0.5, 0.0711], ["N", 0.1667, 0.8333, 0.0711], ["N", 0.0, 0.0, 0.0711], ["N", 0.1667, 0.3333, 0.0711], ["N", 0.3333, 0.6667, 0.0711], ["N", 0.3333, 0.1667, 0.0711], ["N", 0.5, 0.5, 0.0711], ["N", 0.6667, 0.8333, 0.0711], ["N", 0.5, 0.0, 0.0711], ["N", 0.6667, 0.3333, 0.0711], ["N", 0.8333, 0.6667, 0.0711], ["N", 0.8333, 0.1667, 0.0711], ["Ga", 0.0, 0.5, 0.114], ["Ga", 0.1667, 0.8333, 0.114], ["Ga", 0.0, 0.0, 0.114], ["Ga", 0.1667, 0.3333, 0.114], ["Ga", 0.3333, 0.6667, 0.114], ["Ga", 0.3333, 0.1667, 0.114], ["Ga", 0.5, 0.5, 0.114], ["Ga", 0.6667, 0.8333, 0.114], ["Ga", 0.5, 0.0, 0.114], ["Ga", 0.6667, 0.3333, 0.114], ["Ga", 0.8333, 0.6667, 0.114], ["Ga", 0.8333, 0.1667, 0.114], ["N", 0.1667, 0.6667, 0.1281], ["N", 0.3333, 1.0, 0.1281], ["N", 0.1667, 0.1667, 0.1281], ["N", 0.3333, 0.5, 0.1281], ["N", 0.5, 0.8333, 0.1281], ["N", 0.5, 0.3333, 0.1281], ["N", 0.6667, 0.6667, 0.1281], ["N", 0.8333, 1.0, 0.1281], ["N", 0.6667, 0.1667, 0.1281], ["N", 0.8333, 0.5, 0.1281], ["N", 0.0, 0.8333, 0.1281], ["N", 1.0, 0.3333, 0.1281], ["Ga", 0.1667, 0.6667, 0.171], ["Ga", 0.3333, 1.0, 0.171], ["Ga", 0.1667, 0.1667, 0.171], ["Ga", 0.3333, 0.5, 0.171], ["Ga", 0.5, 0.8333, 0.171], ["Ga", 0.5, 0.3333, 0.171], ["Ga", 0.6667, 0.6667, 0.171], ["Ga", 0.8333, 1.0, 0.171], ["Ga", 0.6667, 0.1667, 0.171], ["Ga", 0.8333, 0.5, 0.171], ["Ga", 0.0, 0.8333, 0.171], ["Ga", 1.0, 0.3333, 0.171], ["N", 0.0, 0.5, 0.1851], ["N", 0.1667, 0.8333, 0.1851], ["N", 0.0, 0.0, 0.1851], ["N", 0.1667, 0.3333, 0.1851], ["N", 0.3333, 0.6667, 0.1851], ["N", 0.3333, 0.1667, 0.1851], ["N", 0.5, 0.5, 0.1851], ["N", 0.6667, 0.8333, 0.1851], ["N", 0.5, 0.0, 0.1851], ["N", 0.6667, 0.3333, 0.1851], ["N", 0.8333, 0.6667, 0.1851], ["N", 0.8333, 0.1667, 0.1851], ["Ga", 0.0, 0.5, 0.228], ["Ga", 0.1667, 0.8333, 0.228], ["Ga", 0.0, 0.0, 0.228], ["Ga", 0.1667, 0.3333, 0.228], ["Ga", 0.3333, 0.6667, 0.228], ["Ga", 0.3333, 0.1667, 0.228], ["Ga", 0.5, 0.5, 0.228], ["Ga", 0.6667, 0.8333, 0.228], ["Ga", 0.5, 0.0, 0.228], ["Ga", 0.6667, 0.3333, 0.228], ["Ga", 0.8333, 0.6667, 0.228], ["Ga", 0.8333, 0.1667, 0.228], ["N", 0.1667, 0.6667, 0.2421], ["N", 0.3333, 1.0, 0.2421], ["N", 0.1667, 0.1667, 0.2421], ["N", 0.3333, 0.5, 0.2421], ["N", 0.5, 0.8333, 0.2421], ["N", 0.5, 0.3333, 0.2421], ["N", 0.6667, 0.6667, 0.2421], ["N", 0.8333, 1.0, 0.2421], ["N", 0.6667, 0.1667, 0.2421], ["N", 0.8333, 0.5, 0.2421], ["N", 0.0, 0.8333, 0.2421], ["N", 1.0, 0.3333, 0.2421], ["H", 0.3333, 1.0, 0.2645], ["H", 0.1667, 0.1667, 0.2645], ["H", 0.3333, 0.5, 0.2645], ["H", 0.5, 0.8333, 0.2645], ["H", 0.6667, 0.6667, 0.2645], ["H", 0.6667, 0.1667, 0.2645], ["H", 0.8333, 0.5, 0.2645], ["H", 0.0, 0.8333, 0.2645], ["H", 1.0, 0.3333, 0.2645], ["Be", 0.3371, 0.5769, 0.8857], ["Be", 0.4643, 0.0936, 0.7074], ["O", 0.6041, 0.5565, 0.8125], ["O", 0.1321, 0.3445, 0.654], ["O", 0.442, 0.6273, 0.9154], ["N", 0.4479, 0.4568, 0.6657], ["N", 0.9829, 0.7275, 0.9084], ["O", 0.4472, 0.2443, 0.8579], ["O", 0.4537, 0.9634, 0.9593], ["O", 0.9038, 0.3688, 0.9043], ["Ti", 0.5257, 0.338, 0.9362], ["Ti", 0.8457, 0.354, 0.9414], ["O", 0.0608, 0.0661, 0.7604], ["Ti", 0.2881, 0.4363, 0.9344], ["N", 0.2595, 0.5803, 0.8045], ["O", 0.1922, 0.7708, 0.8048], ["Ti", 0.4439, 0.8105, 0.9368], ["O", 0.3067, 0.6636, 0.9592], ["O", 0.3014, 0.6863, 0.6579], ["O", 0.3821, 0.5057, 0.8558], ["O", 0.9539, 0.4754, 0.6554], ["Be", 0.2123, 0.8912, 0.782], ["O", 0.0225, 0.0201, 0.9645], ["N", 0.7747, 0.9739, 0.8548], ["O", 0.9789, 0.3977, 0.8175], ["O", 0.4947, 0.978, 0.6565], ["N", 0.5071, 0.7657, 0.7008], ["Ti", 0.4203, 0.844, 0.7327], ["N", 0.9024, 0.7901, 0.8565], ["O", 0.8174, 0.7199, 0.9593], ["N", 0.8523, 0.1935, 0.9572], ["Ti", 0.862, 0.8452, 0.6799], ["O", 0.2567, 0.7346, 0.7092], ["O", 0.9549, 0.6107, 0.7116], ["O", 0.91, 0.2415, 0.7581], ["N", 0.2033, 0.3361, 0.7609], ["O", 0.2029, 0.1906, 0.7032], ["Be", 0.0412, 0.3658, 0.9004], ["N", 0.0195, 0.8857, 0.7042], ["N", 0.0441, 0.2175, 0.9036], ["Ti", 0.2819, 0.1147, 0.835], ["Ti", 0.1791, 0.0349, 0.6821], ["O", 0.9023, 0.5967, 0.8065], ["O", 0.649, 0.5043, 0.9154], ["N", 0.1131, 0.067, 0.8569], ["O", 0.0113, 0.9955, 0.6557], ["Ti", 0.9732, 0.8575, 0.9407], ["O", 0.0482, 0.2989, 0.7055], ["O", 0.3039, 0.5137, 0.7057], ["Ti", 0.6416, 0.022, 0.8397], ["O", 0.517, 0.4935, 0.7305], ["O", 0.515, 0.2527, 0.7031], ["N", 0.8811, 0.6939, 0.6543], ["Ti", 0.8312, 0.5444, 0.6757], ["N", 0.139, 0.8418, 0.9577], ["O", 0.582, 0.9036, 0.9057], ["Ti", 0.0853, 0.8837, 0.8766], ["O", 0.3557, 0.156, 0.9611], ["Ti", 0.2558, 0.2053, 0.7776], ["Ti", 0.7415, 0.9121, 0.8943], ["Be", 0.0028, 0.916, 0.7736], ["O", 0.4115, 0.232, 0.7606], ["O", 0.9719, 0.1311, 0.8127], ["Be", 0.3287, 0.6536, 0.6911], ["O", 0.3152, 0.6795, 0.8636], ["O", 0.6923, 0.7278, 0.8963], ["N", 0.9939, 0.5262, 0.9569], ["Ti", 0.0478, 0.21, 0.7404], ["Ti", 0.2511, 0.5301, 0.7633], ["N", 0.0799, 0.5372, 0.7606], ["Ti", 0.2503, 0.3578, 0.6836], ["Ti", 0.1021, 0.7995, 0.7219], ["N", 0.154, 0.3168, 0.9599], ["O", 0.1855, 0.8744, 0.6527], ["Ti", 0.5345, 0.5972, 0.6982], ["N", 0.2504, 0.9225, 0.8579], ["N", 0.6657, 0.3344, 0.9567], ["Ti", 0.9005, 0.2356, 0.7986], ["Ti", 0.8946, 0.4393, 0.7367], ["O", 0.3537, 0.9087, 0.7653], ["Ti", 0.7994, 0.6568, 0.8217], ["Be", 0.4944, 0.311, 0.6708], ["Ti", 0.9398, 0.3147, 0.6756], ["O", 0.5379, 0.0594, 0.8668], ["O", 0.1608, 0.0139, 0.9124], ["Ti", 0.1096, 0.6871, 0.9337], ["O", 0.3458, 0.1774, 0.6563], ["N", 0.2923, 0.974, 0.7036], ["Ti", 0.5979, 0.6374, 0.9357], ["O", 0.657, 0.389, 0.6564], ["O", 0.7218, 0.6574, 0.6951], ["Ti", 0.9873, 0.1541, 0.9431], ["N", 0.3262, 0.2874, 0.8155], ["O", 0.8006, 0.9533, 0.704], ["N", 0.4159, 0.7154, 0.7602], ["N", 0.3056, 0.8309, 0.913], ["Ti", 0.7953, 0.6391, 0.8863], ["O", 0.554, 0.0186, 0.7143], ["O", 0.8861, 0.955, 0.9201], ["O", 0.3356, 0.3256, 0.9106], ["Ti", 0.4774, 0.4252, 0.8376], ["Ti", 0.32, 0.8643, 0.6724], ["Ti", 0.3277, 0.0121, 0.9365], ["Ti", 0.1775, 0.1778, 0.8938], ["Ti", 0.3674, 0.8641, 0.8726], ["O", 0.8313, 0.3366, 0.702], ["Ti", 0.6491, 0.9387, 0.6862], ["O", 0.7173, 0.1456, 0.8111], ["O", 0.0776, 0.8371, 0.7604], ["O", 0.6975, 0.85, 0.6554], ["Ti", 0.3663, 0.7826, 0.7943], ["Ti", 0.5588, 0.3569, 0.738], ["O", 0.1942, 0.4877, 0.9043], ["Be", 0.3184, 0.5845, 0.8374], ["O", 0.7136, 0.5225, 0.8562], ["O", 0.6049, 0.7877, 0.9586], ["N", 0.4771, 0.4754, 0.9577], ["O", 0.2225, 0.027, 0.7989], ["Be", 0.4922, 0.1631, 0.8786], ["O", 0.462, 0.159, 0.912], ["O", 0.8169, 0.1564, 0.6568], ["N", 0.7367, 0.412, 0.7518], ["Ti", 0.0636, 0.5746, 0.7993], ["O", 0.4903, 0.8684, 0.8258], ["O", 0.8938, 0.8533, 0.801], ["Ti", 0.9294, 0.9736, 0.8344]]}, "structure_after_r2scan": {"lattice_angstrom": [[9.567, 5.524, 0.0], [-9.567, 5.524, 0.0], [0.0, 0.0, 45.561]], "sites_fractional": [["Ga", 0.9971, 0.4998, 0.6155], ["Ga", 0.1647, 0.836, 0.6128], ["Ga", 0.0028, 0.0022, 0.6152], ["Ga", 0.1648, 0.3356, 0.614], ["Ga", 0.3321, 0.668, 0.6173], ["Ga", 0.3372, 0.168, 0.6155], ["Ga", 0.495, 0.4948, 0.622], ["Ga", 0.6702, 0.8329, 0.6154], ["Ga", 0.5027, 0.0014, 0.6149], ["Ga", 0.6689, 0.3428, 0.6165], ["Ga", 0.8381, 0.6707, 0.6142], ["Ga", 0.8313, 0.1643, 0.616], ["N", 0.1654, 0.6666, 0.6021], ["N", 0.3371, 0.0023, 0.6006], ["N", 0.1698, 0.1699, 0.6019], ["N", 0.3358, 0.5035, 0.6034], ["N", 0.5016, 0.8323, 0.6021], ["N", 0.5, 0.3372, 0.6022], ["N", 0.6625, 0.6608, 0.6035], ["N", 0.8357, 0.0018, 0.6013], ["N", 0.6676, 0.172, 0.6029], ["N", 0.8345, 0.502, 0.6005], ["N", 0.002, 0.8387, 0.5995], ["N", 0.9965, 0.3325, 0.6013], ["Ga", 0.1665, 0.666, 0.559], ["Ga", 0.3344, 0.0011, 0.5584], ["Ga", 0.1672, 0.1668, 0.559], ["Ga", 0.3354, 0.5013, 0.5599], ["Ga", 0.5, 0.8327, 0.5592], ["Ga", 0.5003, 0.3349, 0.5596], ["Ga", 0.6648, 0.6645, 0.5599], ["Ga", 0.8339, 0.0004, 0.5588], ["Ga", 0.667, 0.1681, 0.5594], ["Ga", 0.8333, 0.4999, 0.5585], ["Ga", 1.0, 0.8341, 0.5577], ["Ga", 0.9991, 0.3331, 0.5587], ["N", 0.0, 0.5, 0.5448], ["N", 0.1667, 0.8333, 0.5448], ["N", 0.0, 0.0, 0.5448], ["N", 0.1667, 0.3333, 0.5448], ["N", 0.3333, 0.6667, 0.5448], ["N", 0.3333, 0.1667, 0.5448], ["N", 0.5, 0.5, 0.5448], ["N", 0.6667, 0.8333, 0.5448], ["N", 0.5, 0.0, 0.5448], ["N", 0.6667, 0.3333, 0.5448], ["N", 0.8333, 0.6667, 0.5448], ["N", 0.8333, 0.1667, 0.5448], ["Ga", 0.0, 0.5, 0.5018], ["Ga", 0.1667, 0.8333, 0.5018], ["Ga", 0.0, 0.0, 0.5018], ["Ga", 0.1667, 0.3333, 0.5018], ["Ga", 0.3333, 0.6667, 0.5018], ["Ga", 0.3333, 0.1667, 0.5018], ["Ga", 0.5, 0.5, 0.5018], ["Ga", 0.6667, 0.8333, 0.5018], ["Ga", 0.5, 0.0, 0.5018], ["Ga", 0.6667, 0.3333, 0.5018], ["Ga", 0.8333, 0.6667, 0.5018], ["Ga", 0.8333, 0.1667, 0.5018], ["N", 0.1667, 0.6667, 0.4878], ["N", 0.3333, 1.0, 0.4878], ["N", 0.1667, 0.1667, 0.4878], ["N", 0.3333, 0.5, 0.4878], ["N", 0.5, 0.8333, 0.4878], ["N", 0.5, 0.3333, 0.4878], ["N", 0.6667, 0.6667, 0.4878], ["N", 0.8333, 1.0, 0.4878], ["N", 0.6667, 0.1667, 0.4878], ["N", 0.8333, 0.5, 0.4878], ["N", 0.0, 0.8333, 0.4878], ["N", 1.0, 0.3333, 0.4878], ["Ga", 0.1667, 0.6667, 0.4448], ["Ga", 0.3333, 1.0, 0.4448], ["Ga", 0.1667, 0.1667, 0.4448], ["Ga", 0.3333, 0.5, 0.4448], ["Ga", 0.5, 0.8333, 0.4448], ["Ga", 0.5, 0.3333, 0.4448], ["Ga", 0.6667, 0.6667, 0.4448], ["Ga", 0.8333, 1.0, 0.4448], ["Ga", 0.6667, 0.1667, 0.4448], ["Ga", 0.8333, 0.5, 0.4448], ["Ga", 0.0, 0.8333, 0.4448], ["Ga", 1.0, 0.3333, 0.4448], ["N", 0.0, 0.5, 0.4308], ["N", 0.1667, 0.8333, 0.4308], ["N", 0.0, 0.0, 0.4308], ["N", 0.1667, 0.3333, 0.4308], ["N", 0.3333, 0.6667, 0.4308], ["N", 0.3333, 0.1667, 0.4308], ["N", 0.5, 0.5, 0.4308], ["N", 0.6667, 0.8333, 0.4308], ["N", 0.5, 0.0, 0.4308], ["N", 0.6667, 0.3333, 0.4308], ["N", 0.8333, 0.6667, 0.4308], ["N", 0.8333, 0.1667, 0.4308], ["Ga", 0.0, 0.5, 0.3878], ["Ga", 0.1667, 0.8333, 0.3878], ["Ga", 0.0, 0.0, 0.3878], ["Ga", 0.1667, 0.3333, 0.3878], ["Ga", 0.3333, 0.6667, 0.3878], ["Ga", 0.3333, 0.1667, 0.3878], ["Ga", 0.5, 0.5, 0.3878], ["Ga", 0.6667, 0.8333, 0.3878], ["Ga", 0.5, 0.0, 0.3878], ["Ga", 0.6667, 0.3333, 0.3878], ["Ga", 0.8333, 0.6667, 0.3878], ["Ga", 0.8333, 0.1667, 0.3878], ["N", 0.1667, 0.6667, 0.3738], ["N", 0.3333, 1.0, 0.3738], ["N", 0.1667, 0.1667, 0.3738], ["N", 0.3333, 0.5, 0.3738], ["N", 0.5, 0.8333, 0.3738], ["N", 0.5, 0.3333, 0.3738], ["N", 0.6667, 0.6667, 0.3738], ["N", 0.8333, 1.0, 0.3738], ["N", 0.6667, 0.1667, 0.3738], ["N", 0.8333, 0.5, 0.3738], ["N", 0.0, 0.8333, 0.3738], ["N", 1.0, 0.3333, 0.3738], ["H", 0.3333, 1.0, 0.3514], ["H", 0.1667, 0.1667, 0.3514], ["H", 0.3333, 0.5, 0.3514], ["H", 0.5, 0.8333, 0.3514], ["H", 0.6667, 0.6667, 0.3514], ["H", 0.6667, 0.1667, 0.3514], ["H", 0.8333, 0.5, 0.3514], ["H", 0.0, 0.8333, 0.3514], ["H", 1.0, 0.3333, 0.3514], ["Ga", 0.0014, 0.5019, 0.999], ["Ga", 0.1651, 0.8326, 0.0004], ["Ga", 0.0029, 0.0003, 0.0044], ["Ga", 0.1662, 0.3328, 0.0005], ["Ga", 0.3285, 0.665, 0.9999], ["Ga", 0.3344, 0.1647, 0.001], ["Ga", 0.4958, 0.4924, 0.9989], ["Ga", 0.6608, 0.8248, 0.9988], ["Ga", 0.4988, 0.9977, 0.0006], ["Ga", 0.6678, 0.3315, 0.9986], ["Ga", 0.8319, 0.6679, 0.9995], ["Ga", 0.8353, 0.1665, 0.9989], ["N", 0.1655, 0.667, 0.0145], ["N", 0.3328, 0.9972, 0.0146], ["N", 0.1712, 0.1686, 0.0156], ["N", 0.334, 0.5011, 0.0135], ["N", 0.4984, 0.8306, 0.0136], ["N", 0.5015, 0.3308, 0.0142], ["N", 0.6628, 0.6614, 0.0135], ["N", 0.8285, 0.9947, 0.0131], ["N", 0.6668, 0.1636, 0.0134], ["N", 0.8329, 0.5014, 0.0132], ["N", 0.9984, 0.8303, 0.0152], ["N", 0.9999, 0.3343, 0.0145], ["Ga", 0.1662, 0.6664, 0.057], ["Ga", 0.3332, 0.9995, 0.0572], ["Ga", 0.1684, 0.168, 0.0578], ["Ga", 0.3337, 0.5004, 0.0566], ["Ga", 0.4998, 0.8329, 0.0567], ["Ga", 0.5008, 0.3334, 0.0568], ["Ga", 0.6662, 0.6658, 0.0565], ["Ga", 0.8314, 0.9993, 0.0567], ["Ga", 0.6669, 0.1666, 0.0565], ["Ga", 0.8334, 0.5003, 0.0563], ["Ga", 0.9997, 0.8319, 0.0576], ["Ga", 0.0001, 0.3339, 0.0568], ["N", 0.0, 0.5, 0.0711], ["N", 0.1667, 0.8333, 0.0711], ["N", 0.0, 0.0, 0.0711], ["N", 0.1667, 0.3333, 0.0711], ["N", 0.3333, 0.6667, 0.0711], ["N", 0.3333, 0.1667, 0.0711], ["N", 0.5, 0.5, 0.0711], ["N", 0.6667, 0.8333, 0.0711], ["N", 0.5, 0.0, 0.0711], ["N", 0.6667, 0.3333, 0.0711], ["N", 0.8333, 0.6667, 0.0711], ["N", 0.8333, 0.1667, 0.0711], ["Ga", 0.0, 0.5, 0.114], ["Ga", 0.1667, 0.8333, 0.114], ["Ga", 0.0, 0.0, 0.114], ["Ga", 0.1667, 0.3333, 0.114], ["Ga", 0.3333, 0.6667, 0.114], ["Ga", 0.3333, 0.1667, 0.114], ["Ga", 0.5, 0.5, 0.114], ["Ga", 0.6667, 0.8333, 0.114], ["Ga", 0.5, 0.0, 0.114], ["Ga", 0.6667, 0.3333, 0.114], ["Ga", 0.8333, 0.6667, 0.114], ["Ga", 0.8333, 0.1667, 0.114], ["N", 0.1667, 0.6667, 0.1281], ["N", 0.3333, 1.0, 0.1281], ["N", 0.1667, 0.1667, 0.1281], ["N", 0.3333, 0.5, 0.1281], ["N", 0.5, 0.8333, 0.1281], ["N", 0.5, 0.3333, 0.1281], ["N", 0.6667, 0.6667, 0.1281], ["N", 0.8333, 1.0, 0.1281], ["N", 0.6667, 0.1667, 0.1281], ["N", 0.8333, 0.5, 0.1281], ["N", 0.0, 0.8333, 0.1281], ["N", 1.0, 0.3333, 0.1281], ["Ga", 0.1667, 0.6667, 0.171], ["Ga", 0.3333, 1.0, 0.171], ["Ga", 0.1667, 0.1667, 0.171], ["Ga", 0.3333, 0.5, 0.171], ["Ga", 0.5, 0.8333, 0.171], ["Ga", 0.5, 0.3333, 0.171], ["Ga", 0.6667, 0.6667, 0.171], ["Ga", 0.8333, 1.0, 0.171], ["Ga", 0.6667, 0.1667, 0.171], ["Ga", 0.8333, 0.5, 0.171], ["Ga", 0.0, 0.8333, 0.171], ["Ga", 1.0, 0.3333, 0.171], ["N", 0.0, 0.5, 0.1851], ["N", 0.1667, 0.8333, 0.1851], ["N", 0.0, 0.0, 0.1851], ["N", 0.1667, 0.3333, 0.1851], ["N", 0.3333, 0.6667, 0.1851], ["N", 0.3333, 0.1667, 0.1851], ["N", 0.5, 0.5, 0.1851], ["N", 0.6667, 0.8333, 0.1851], ["N", 0.5, 0.0, 0.1851], ["N", 0.6667, 0.3333, 0.1851], ["N", 0.8333, 0.6667, 0.1851], ["N", 0.8333, 0.1667, 0.1851], ["Ga", 0.0, 0.5, 0.228], ["Ga", 0.1667, 0.8333, 0.228], ["Ga", 0.0, 0.0, 0.228], ["Ga", 0.1667, 0.3333, 0.228], ["Ga", 0.3333, 0.6667, 0.228], ["Ga", 0.3333, 0.1667, 0.228], ["Ga", 0.5, 0.5, 0.228], ["Ga", 0.6667, 0.8333, 0.228], ["Ga", 0.5, 0.0, 0.228], ["Ga", 0.6667, 0.3333, 0.228], ["Ga", 0.8333, 0.6667, 0.228], ["Ga", 0.8333, 0.1667, 0.228], ["N", 0.1667, 0.6667, 0.2421], ["N", 0.3333, 1.0, 0.2421], ["N", 0.1667, 0.1667, 0.2421], ["N", 0.3333, 0.5, 0.2421], ["N", 0.5, 0.8333, 0.2421], ["N", 0.5, 0.3333, 0.2421], ["N", 0.6667, 0.6667, 0.2421], ["N", 0.8333, 1.0, 0.2421], ["N", 0.6667, 0.1667, 0.2421], ["N", 0.8333, 0.5, 0.2421], ["N", 0.0, 0.8333, 0.2421], ["N", 1.0, 0.3333, 0.2421], ["H", 0.3333, 1.0, 0.2645], ["H", 0.1667, 0.1667, 0.2645], ["H", 0.3333, 0.5, 0.2645], ["H", 0.5, 0.8333, 0.2645], ["H", 0.6667, 0.6667, 0.2645], ["H", 0.6667, 0.1667, 0.2645], ["H", 0.8333, 0.5, 0.2645], ["H", 0.0, 0.8333, 0.2645], ["H", 1.0, 0.3333, 0.2645], ["Be", 0.3455, 0.5727, 0.8849], ["Be", 0.4792, 0.0928, 0.7064], ["O", 0.6286, 0.535, 0.8201], ["O", 0.1414, 0.345, 0.654], ["O", 0.4448, 0.6088, 0.9152], ["N", 0.4558, 0.4555, 0.6655], ["N", 0.0088, 0.7234, 0.9098], ["O", 0.4617, 0.2345, 0.8579], ["O", 0.4741, 0.9661, 0.9591], ["O", 0.9123, 0.3532, 0.9045], ["Ti", 0.5413, 0.3328, 0.9362], ["Ti", 0.8576, 0.3455, 0.9415], ["O", 0.0831, 0.0544, 0.7604], ["Ti", 0.2863, 0.4109, 0.9295], ["N", 0.2856, 0.5709, 0.803], ["O", 0.2175, 0.7614, 0.804], ["Ti", 0.4613, 0.8133, 0.937], ["O", 0.3083, 0.6738, 0.9588], ["O", 0.3124, 0.6846, 0.6577], ["O", 0.3801, 0.4877, 0.8569], ["O", 0.959, 0.47, 0.6556], ["Be", 0.2335, 0.8794, 0.7815], ["O", 0.0319, 0.0153, 0.9645], ["N", 0.7914, 0.9595, 0.855], ["O", 0.0106, 0.3891, 0.8178], ["O", 0.5028, 0.9774, 0.6556], ["N", 0.5215, 0.7628, 0.6996], ["Ti", 0.4367, 0.8405, 0.7319], ["N", 0.9249, 0.7833, 0.8587], ["O", 0.8346, 0.7179, 0.959], ["N", 0.8673, 0.1866, 0.9574], ["Ti", 0.8763, 0.8454, 0.68], ["O", 0.2721, 0.7342, 0.7088], ["O", 0.9704, 0.6124, 0.7105], ["O", 0.9275, 0.2078, 0.7591], ["N", 0.2227, 0.3242, 0.7595], ["O", 0.213, 0.1888, 0.7028], ["Be", 0.055, 0.3648, 0.8996], ["N", 0.0333, 0.8852, 0.7038], ["N", 0.0887, 0.2342, 0.9051], ["Ti", 0.2976, 0.0945, 0.8344], ["Ti", 0.1925, 0.0347, 0.6814], ["O", 0.9316, 0.5894, 0.8065], ["O", 0.6615, 0.4917, 0.9147], ["N", 0.1335, 0.0547, 0.857], ["O", 0.0221, 0.9939, 0.6555], ["Ti", 0.9917, 0.8521, 0.9404], ["O", 0.0601, 0.2955, 0.7057], ["O", 0.316, 0.5138, 0.7063], ["Ti", 0.6669, 0.0164, 0.8385], ["O", 0.5261, 0.4893, 0.7306], ["O", 0.5286, 0.2517, 0.7024], ["N", 0.8919, 0.6944, 0.6536], ["Ti", 0.8363, 0.5472, 0.6758], ["N", 0.1543, 0.8383, 0.9582], ["O", 0.5909, 0.8876, 0.9044], ["Ti", 0.1086, 0.8751, 0.8773], ["O", 0.3681, 0.1519, 0.961], ["Ti", 0.2715, 0.1938, 0.7769], ["Ti", 0.7548, 0.8951, 0.8938], ["Be", 0.0254, 0.9054, 0.7749], ["O", 0.4304, 0.2232, 0.7606], ["O", 0.0013, 0.1203, 0.8138], ["Be", 0.3423, 0.6534, 0.6908], ["O", 0.3416, 0.6815, 0.8619], ["O", 0.7068, 0.7128, 0.897], ["N", 0.0056, 0.5174, 0.9572], ["Ti", 0.0664, 0.1957, 0.7389], ["Ti", 0.2711, 0.5196, 0.7614], ["N", 0.0955, 0.5204, 0.7603], ["Ti", 0.2591, 0.3574, 0.6838], ["Ti", 0.1194, 0.8009, 0.721], ["N", 0.1685, 0.3124, 0.9597], ["O", 0.1959, 0.8731, 0.6526], ["Ti", 0.5455, 0.5945, 0.6983], ["N", 0.2738, 0.918, 0.8573], ["N", 0.6806, 0.3265, 0.957], ["Ti", 0.9318, 0.2253, 0.7991], ["Ti", 0.9121, 0.4508, 0.7359], ["O", 0.377, 0.9044, 0.7649], ["Ti", 0.8283, 0.6407, 0.8249], ["Be", 0.505, 0.3109, 0.6706], ["Ti", 0.9503, 0.3131, 0.6761], ["O", 0.5595, 0.0542, 0.8655], ["O", 0.1796, 0.0069, 0.9128], ["Ti", 0.1335, 0.6812, 0.9361], ["O", 0.3562, 0.1764, 0.6561], ["N", 0.3055, 0.9737, 0.7031], ["Ti", 0.6013, 0.6253, 0.9346], ["O", 0.6655, 0.3908, 0.656], ["O", 0.7341, 0.6523, 0.6947], ["Ti", 0.0037, 0.1496, 0.943], ["N", 0.3366, 0.2719, 0.8155], ["O", 0.8161, 0.9531, 0.7038], ["N", 0.4333, 0.7073, 0.7578], ["N", 0.3246, 0.8313, 0.9128], ["Ti", 0.8245, 0.6276, 0.8888], ["O", 0.5672, 0.0154, 0.7125], ["O", 0.91, 0.9587, 0.9178], ["O", 0.36, 0.313, 0.9089], ["Ti", 0.474, 0.4017, 0.8391], ["Ti", 0.3317, 0.8627, 0.6719], ["Ti", 0.3456, 0.0108, 0.9363], ["Ti", 0.2, 0.1676, 0.8928], ["Ti", 0.3932, 0.8623, 0.8733], ["O", 0.8456, 0.3346, 0.7036], ["Ti", 0.6655, 0.9389, 0.6859], ["O", 0.748, 0.1431, 0.811], ["O", 0.0976, 0.8264, 0.7602], ["O", 0.7108, 0.8507, 0.6548], ["Ti", 0.3902, 0.7741, 0.7929], ["Ti", 0.5713, 0.3546, 0.7377], ["O", 0.2015, 0.4945, 0.9035], ["Be", 0.3339, 0.5744, 0.8369], ["O", 0.7881, 0.5157, 0.8593], ["O", 0.609, 0.7761, 0.9584], ["N", 0.4882, 0.4625, 0.957], ["O", 0.2401, 0.0136, 0.7984], ["Be", 0.514, 0.1568, 0.8781], ["O", 0.4803, 0.1502, 0.9115], ["O", 0.8255, 0.1545, 0.6572], ["N", 0.7519, 0.42, 0.7509], ["Ti", 0.0891, 0.5631, 0.7992], ["O", 0.5234, 0.8647, 0.8225], ["O", 0.9185, 0.8408, 0.8025], ["Ti", 0.9486, 0.96, 0.8348]]}, "definitions": "The barrier for holes is the channel's valence edge less the insulator's, and that for electrons is the insulator's conduction edge less the channel's. By our own rule, the glass's valence edge passes over one filled level for every 20 anions, which in oxides usually puts it 0.2 to 0.7 eV under the highest, and with nitrogen can put it further. Its conduction edge passes over up to as many empty levels that are spread over fewer than ten atoms.", "run_times": ["r²SCAN and HSE06 on the channel's crystal (4 atoms): 11 s on 16 vCPUs (Intel Xeon).", "melt, quench and vibrations of the glass with PET-MAD, 6 runs (113 atoms): 1,085 to 2,674 s each on 4 vCPUs (AMD EPYC, Intel Xeon).", "r²SCAN relaxation of the glass in the DFT code, 6 runs (113 atoms): 223 to 890 s each on 16 vCPUs (AMD EPYC, Intel Xeon).", "levels of the glass in the DFT code, once with HSE06 and twice with dielectric-dependent PBE0, 6 runs (113 atoms): 370 to 786 s each on 16 vCPUs (AMD EPYC, Intel Xeon).", "melt and quench of the insulator on the channel with PET-MAD, 10 runs (294 atoms): 917 to 1,589 s each on 16 vCPUs (AMD EPYC, Intel Xeon).", "r²SCAN relaxation of the stack in the DFT code, 10 runs (384 atoms): 327 to 1,769 s each on 16 vCPUs (Intel Xeon)."]}